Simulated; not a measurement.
{"formula": "TaAs", "space_group": "I4_1md", "property": "lattice thermal conductivity", "of": {"temperature_K": 300}, "method": {"name": "the phonons' Boltzmann equation with three-phonon, four-phonon and isotope scattering but none by electrons, and wave-like tunnelling between branches, on forces from r²SCAN", "program": "Our DFT code, phono3py 4.13 and FourPhonon 1.3, with our own scripts for the force constants", "known_error": "In our test of r²SCAN near 300 K on 44 crystals that are bonded in three dimensions, it lay typically 13% above single crystals' measured values and 50% above polycrystals', and one in ten was off by a factor of 2. None of those was a metal or a magnet, or held hydrogen."}, "notes": ["The conductivity is a mean over directions, for the perfect lattice as it is at 0 K, whether or not that survives to this temperature.", "The force constants were fitted to the forces in 128 randomly displaced supercells, without the long-range forces of Born charges, which need a gap.", "In r²SCAN the crystal has no gap, or one of under 0.1 eV. Heat that electrons carry, which is most of a good metal's, is left out, and so is their scattering of phonons. In our test, InAs, InSb and black phosphorus, whose calculated gaps are under 0.1 eV, came within 13% of their measured conductivities. Cu, TiC and θ-TaN came within 15% of the lattice's part in published calculations that have that scattering, but W was 4 times as high. Al was about 2 to 3.5 times as high as published even without it.", "The strongest bonds set the cubic forces' share, which says little of a loosely held atom.", "The carriers' medians are weighted by the heat that each mode carries, and that of the free path needn't be the product of the other two. These medians follow whichever modes still carry the heat, so more scattering can raise them.", "Branches are counted from the lowest at each wavevector.", "The phonons' mesh has 3,610 wavevectors, and a listed mode's share of the heat is that of all its equivalent wavevectors together. The modes nearest Γ also stand for the longer waves that the mesh misses, so their shares, and those of the lowest frequencies, depend on the mesh.", "The grains' walls are taken to scatter every phonon.", "The heat capacity and the diffusivity too are the vibrations' alone.", "The supercells' electrons are smeared by 0.2 eV, which weakens any anomaly that comes from the Fermi surface.", "Wavevectors q are in the reciprocal axes of the conventional cell.", "The values leave out spin–orbit coupling."], "caution": "The crystal's structure or ground state is in some doubt; see the notes after the results.", "structure": {"cell": {"a": 3.442, "c": 11.713}, "sites": [["Ta", "4a", 0, 0, 0], ["As", "4a", 0, 0, 0.4174]], "relaxed_in": "r²SCAN", "starting_structure": "a calculated one from the Materials Project"}, "values": {"conductivity_W_per_m_K": 33, "conductivity_by_axis_W_per_m_K": {"a": 37, "b": 37, "c": 24}, "isotopically_pure_conductivity_W_per_m_K": 33, "conductivity_in_100_nm_grains_W_per_m_K": 15, "lattice_thermal_diffusivity_mm2_per_s": 15, "isochoric_heat_capacity_MJ_per_m3_K": 2.22, "heat_carriers": {"median_free_path_nm": 140, "median_speed_km_per_s": 2.7, "median_lifetime_ps": 51, "percent_of_heat_capacity_that_carries_half_the_heat": 2.1}, "frequency_below_which_heat_is_carried_cm-1": {"50%": 72, "90%": 133}, "percent_of_heat_by_frequency_cm-1": {"0 to 40": 21, "40 to 60": 18, "60 to 80": 20, "80 to 100": 15, "100 to 120": 11, "120 to 140": 8, "140 to 160": 4, "over 160": 3}, "percent_of_heat_by_branch": {"1": 35, "2": 21, "3": 32, "4": 5, "5": 3, "6": 2, "7 to 12": 3}, "modes_that_carry_the_most_heat": [{"branch": 3, "at": "q = (1/19, 0, 0)", "equivalent_wavevectors": 4, "frequency_cm-1": 26, "speed_km_per_s": 5.1, "lifetime_ps": 400, "percent_of_heat": 3.7}, {"branch": 3, "at": "q = (1/19, 0, 1/5)", "equivalent_wavevectors": 8, "frequency_cm-1": 38, "speed_km_per_s": 4.9, "lifetime_ps": 190, "percent_of_heat": 3.0}, {"branch": 3, "at": "q = (0, 0, 1/5)", "equivalent_wavevectors": 2, "frequency_cm-1": 26, "speed_km_per_s": 4.6, "lifetime_ps": 560, "percent_of_heat": 2.4}, {"branch": 1, "at": "q = (1/19, 0, 1/5)", "equivalent_wavevectors": 8, "frequency_cm-1": 20, "speed_km_per_s": 2.6, "lifetime_ps": 430, "percent_of_heat": 2.0}, {"branch": 3, "at": "q = (2/19, 0, 1/5)", "equivalent_wavevectors": 8, "frequency_cm-1": 59, "speed_km_per_s": 4.8, "lifetime_ps": 160, "percent_of_heat": 1.8}, {"branch": 3, "at": "q = (2/19, 0, 0)", "equivalent_wavevectors": 4, "frequency_cm-1": 52, "speed_km_per_s": 4.9, "lifetime_ps": 240, "percent_of_heat": 1.5}, {"branch": 3, "at": "q = (1/19, 0, 2/5)", "equivalent_wavevectors": 8, "frequency_cm-1": 58, "speed_km_per_s": 4.4, "lifetime_ps": 150, "percent_of_heat": 1.4}, {"branch": 1, "at": "q = (2/19, 1/19, 1/5)", "equivalent_wavevectors": 16, "frequency_cm-1": 35, "speed_km_per_s": 2.7, "lifetime_ps": 150, "percent_of_heat": 1.1}], "heat_capacity_weighted_anharmonic_linewidth_percent_of_frequency": 0.28, "cubic_forces_at_classical_thermal_displacements_percent_of_harmonic": 12, "four_phonon_percent_of_heat_carrying_phonons_scattering": 2, "tunnelling_percent_of_conductivity": 0}, "ground_state": {"method": "r²SCAN", "program": "our DFT code", "energy_above_hull_meV_per_atom": 0, "magnetic_order": "none"}, "notes_on_the_results": {"notes": ["The conductivity would be 3% higher without four-phonon scattering, and 1% lower in the relaxation-time approximation.", "Our own correction for the longest sound waves, which phono3py's mesh samples poorly, gives 7% of the conductivity.", "A separate calculation of its harmonic spectrum, by frozen waves, found no imaginary mode at its own wavevectors.", "The remaining notes are on the crystal's structure and ground state.", "Only estimates put some other structures of this formula higher, so one may still be lower. They rest partly on a stored DFT result in VASP's r²SCAN, shifted by a fit to the scale of our DFT code's r²SCAN, and partly on a structure that a learned potential relaxed, and DFT didn't.", "The ground state's bands, in r²SCAN, touch or overlap only slightly, and that functional can close a real gap."]}, "run_times": {"this_property": ["Drawing of randomly displaced supercells: 1 s on 4 vCPUs (AMD EPYC).", "Our DFT code, r²SCAN single point, 108 runs: from 9 s (20 atoms, 45 k-points) to 1.8 min (32 atoms, 90 k-points) on 16 vCPUs, summing to 36 min.", "Our DFT code, r²SCAN single point, 24 runs: from 18 s (16 atoms, 49 k-points) to 67 s (16 atoms, 4×4×4 k-mesh) on 4 vCPUs, summing to 16 min.", "phono3py and FourPhonon, phonon Boltzmann transport with three-phonon scattering and randomly sampled four-phonon processes, after a fit of force constants to given forces (4 atoms, 3,610 three-phonon q-points): 2.9 min on 16 vCPUs (AMD EPYC).", "Together these used 11 vCPU-hours."]}}